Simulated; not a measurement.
{"formula": "NbCoAs", "space_group": "Pnma", "property": "dilute substitutional solute", "of": {"solute": "Sn"}, "method": {"name": "r²SCAN supercell, relaxed in a fixed cell and corrected for its strain", "program": "dft", "known_error": "In pure non-magnetic metals, plain r²SCAN missed 22 measured heats of solution by 0.13 eV on average and up to 0.5, 32 changes of volume by 0.6 Å³ and up to 3.8, with transition metals' the worst, and 18 bindings with a vacancy by 0.07 eV and up to 0.2, and all three heats at saturation were 0.3 to 0.7 eV too high; no compound was checked; no magnet was checked in this functional."}, "notes": ["One atom of Sn took the place of one of As or Nb or Co in a ferromagnetic supercell of 48 atoms that repeats every 9.5 Å, and the atoms were relaxed in the fixed cell. Each of three unlike sites was calculated.", "The remaining notes are on the crystal's structure and ground state.", "r²SCAN puts the magnetic metals Cr, Fe and Co too low in energy beside many of their compounds, so one that has been made can seem unstable, most of all where that element is among its competing phases.", "r²SCAN can give a metal moments that are too large, or that the real one lacks, and can choose the wrong order."], "values": {"replaces": "As", "heat_of_solution_from_its_element_eV": 0.55, "chemical_potential_of_the_replaced_atom_for_that_heat_from_its_element_eV": -1.25, "heat_of_solution_at_saturation_eV": 1.12, "change_of_volume_Å3_per_solute_atom": 7.9}, "structure": {"cell": {"a": 6.302, "b": 3.715, "c": 7.139}, "sites": [["Nb", "4c", 0.02, 0.25, 0.1712], ["Co", "4c", 0.1462, 0.25, 0.5659], ["As", "4c", 0.28, 0.25, 0.8793]], "relaxed_in": "r²SCAN", "starting_structure": "a calculated one from the Materials Project"}, "ground_state": {"method": "r²SCAN", "program": "dft", "energy_above_hull_meV_per_atom": 32, "magnetic_order": "ferromagnetic"}, "notes_on_the_results": {"notes": ["Its heat of solution on As is 0.55 eV, counted from grey Sn (space group Fd-3m). By these energies the host lies above a mixture of other phases, and so can't grow in equilibrium. The conditions that those would set stand in for its growth, and of them the one that favours the solute most is taken, with a chemical potential, counted from the element at 0 K, of −1.25 eV for As, in equilibrium with solid NbAs from the Materials Project and solid Nb₂As (structure by analogy). The heat would be 2.71 eV on Nb and 4.31 eV on Co, in the growth that favours each. So those differences needn't be site preferences. The Sn prefers the site of As to that of Nb by 2.99 eV where the host is grown poorest in As, and the site of As to that of Nb by 1.32 eV where it is poorest in Nb or Co. At saturation the heat on As is 1.12 eV, with chemical potentials, counted from the elements at 0 K, of 0.00 eV for Sn and −0.69 eV for As, in equilibrium with elemental Co, solid NbAs from the Materials Project and solid NbCoSn from the Materials Project. The higher the heat at saturation, the less dissolves. The host lies 32 meV per atom above its competing phases of other formulas, and is taken as level with them for the chemical potentials, which is a convention: setting them by the host and some of those phases could move a heat by many times that much. r²SCAN puts grey tin about 0.1 eV too low beside the metal, which raises a heat that is counted from it.", "With the Sn on As, relaxing moves the nearest atoms: 4 Co by 0.13 Å outwards on average; 5 Nb by 0.08 Å outwards on average. The Sn ends 0.04 Å off the site, and as nearest neighbours has 4 Co at 2.45 to 2.53 Å and 5 Nb at 2.75 to 2.78 Å. By the cell's stress and the host's bulk modulus, each atom of Sn would swell the crystal by 7.9 Å³, or 57% of a mean atom's volume. For the fixed cell's strain, 0.04 eV has been taken off its energy there. The Sn has next to no moment. It changes the crystal's net moment by −0.45 μB.", "On Nb the Sn would change the volume by +7.6 Å³, and has 5 As at 2.75 to 2.81 Å, 6 Co at 2.76 to 2.99 Å and 2 Nb at 3.08 Å. On Co it would change the volume by +13.7 Å³, and has 4 As at 2.63 to 2.74 Å, 2 Co at 2.78 Å and 6 Nb at 2.80 to 3.05 Å.", "No site between the atoms was calculated. Each cell was relaxed again after the Sn had been pushed 0.3 Å off its place, so that no symmetry could hold it. That gained no more than 0.02 eV. A lower form may still have been missed. Zero-point motion and the entropy of vibrations are left out."]}, "run_times": {"this_property": ["Choice of a supercell: 2 s on 16 vCPUs (AMD EPYC).", "r²SCAN single point, 6 runs (spin-polarised): from 16 s (12 atoms, 864 k-points) to 11 min (48 atoms, 6×6×6 k-mesh) on 16 vCPUs, summing to 20 min.", "r²SCAN relaxation in a fixed cell, 9 runs (48 atoms, 3×3×3 k-mesh, spin-polarised): from 48 s (4 steps) to 4.3 min (5 steps) on 16 vCPUs, summing to 19 min.", "Together these used 11 vCPU-hours.", "Its runs, timed or not, include those on the perfect crystal, but not any shared ones behind its elements' energies and its competing phases."]}}